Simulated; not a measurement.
{"material": "Rh(111) on Ta₂C(01−11) (anti-CdI₂ structure)", "family": "metal films on ceramics with which they would react", "design": {"metal": "Rh(111)", "substrate": "Ta2C(01-11)"}, "interface": "Rh(111) on Ta₂C(01−11) (anti-CdI₂ structure)", "metal_structure": "fcc", "model": "A clean film on a clean face, at 0 K. It is strained to a common cell with at least six of its atoms to a layer, and never to a smaller one or a multiple of that, even where the two lattices match, so it usually meets the face at many different sites. The work of adhesion is the work to part them, or twice the metal's surface energy if that is less. The contact angle follows from it by the Young–Dupré equation.", "method": "r²SCAN+rVV10 with PAW at 450 eV, in the DFT code. The learned potential PET-MAD searched for the face's reconstruction and the film's placing, and DFT relaxed the lowest that it found, with the ceramic's lower half held and the film's outer layers rigid. There is no dipole correction. Each material's crystal and surface energy, and an insulator's band edges, were calculated once beforehand, and aren't among this design's timed runs.", "check_against_measurements": {"summary": "This method failed its check. On 45 pairs that would react, changes in the work of adhesion were 1.3 J/m² from those of liquid drops, mostly read at second hand, where 0.45 was allowed and predicting none gives 0.94. Under half of the large changes had the right sign. The drops' works were divided by 0.78, for temperature. A real drop lies on the products of its reaction, while this film lies on the unreacted crystal. The angle was not scored, and the height and any barrier are unchecked.", "properties": {}}, "work_of_adhesion_J_per_m2": 4.85, "work_to_part_J_per_m2": 4.85, "work_to_part_before_sides_relax_J_per_m2": 5.37, "work_to_part_by_PET_MAD_J_per_m2": 4.2, "given_back_as_sides_relax_J_per_m2": {"film": 0.32, "ceramic": 0.2}, "contact_angle_degrees": 35, "metal_surface_energy_J_per_m2": 2.67, "ceramic_surface_energy_mean_of_both_faces_J_per_m2": 3.0, "first_layer_above_highest_ceramic_atom_angstrom": 2.08, "first_layer_to_nearest_ceramic_atom": {"Rh–Ta": {"least_angstrom": 2.41, "mean_angstrom": 2.59, "film_atoms": 17, "film_atoms_near_the_least": 16, "near_means_within_angstrom": 0.35}, "Rh–C": {"least_angstrom": 2.12, "mean_angstrom": 2.87, "film_atoms": 17, "film_atoms_near_the_least": 5, "near_means_within_angstrom": 0.35}}, "in_the_top_angstrom_of_a_cell_of_the_bare_face": "1 C and 2 Ta", "area_angstrom2": 104.6, "film_principal_strains": [-0.0015, -0.0085], "angle_as_laid_between_film_shortest_in_plane_bond_and_face_shortest_repeat_degrees": 21.9, "k_mesh": [3, 3, 1], "crystals": ["Ta₂C is indexed in P-3m1, with a = 3.103 Å, c = 4.933 Å, as DFT relaxed it. It started from the Crystallography Open Database's entry 8101059, which PET-MAD relaxed first."], "structure_relaxed_by_PET_MAD": {"cell_angstrom": [[-7.757, 5.617, 0.0], [-3.103, -11.234, 0.0], [0.0, 0.0, 27.152]], "elements": ["Ta", "Ta", "Ta", "Ta", "Ta", "Ta", "C", "C", "C", "C", "C", "C", "Ta", "Ta", "Ta", "Ta", "Ta", "Ta", "Ta", "Ta", "Ta", "Ta", "Ta", "Ta", "C", "C", "C", "C", "C", "C", "Ta", "Ta", "Ta", "Ta", "Ta", "Ta", "Ta", "Ta", "Ta", "Ta", "Ta", "Ta", "C", "C", "C", "C", "C", "C", "Ta", "Ta", "Ta", "Ta", "Ta", "Ta", "Ta", "Ta", "Ta", "Ta", "Ta", "Ta", "C", "C", "C", "C", "C", "C", "Ta", "Ta", "Ta", "Ta", "Ta", "Ta", "Rh", "Rh", "Rh", "Rh", "Rh", "Rh", "Rh", "Rh", "Rh", "Rh", "Rh", "Rh", "Rh", "Rh", "Rh", "Rh", "Rh", "Rh", "Rh", "Rh", "Rh", "Rh", "Rh", "Rh", "Rh", "Rh", "Rh", "Rh", "Rh", "Rh", "Rh", "Rh", "Rh", "Rh", "Rh", "Rh", "Rh", "Rh", "Rh", "Rh", "Rh", "Rh", "Rh", "Rh", "Rh", "Rh", "Rh", "Rh", "Rh", "Rh", "Rh", "Rh", "Rh", "Rh", "Rh", "Rh", "Rh", "Rh", "Rh", "Rh", "Rh", "Rh", "Rh", "Rh", "Rh", "Rh", "Rh", "Rh"], "positions_angstrom": [[-6.205, -4.563, 5.564], [-3.102, -4.563, 5.564], [-4.654, 1.054, 5.564], [-7.757, 1.054, 5.564], [-1.551, 1.054, 5.564], [-9.308, -4.563, 5.564], [-7.757, -3.072, 5.5], [-4.654, -3.072, 5.5], [-6.205, 2.546, 5.5], [-1.551, -3.072, 5.5], [-6.205, -8.689, 5.5], [-3.103, -8.689, 5.5], [-6.206, -1.592, 5.847], [-3.103, -1.592, 5.847], [-7.757, -7.21, 5.847], [-7.757, 4.025, 5.847], [-4.654, -7.21, 5.847], [-9.308, -1.592, 5.847], [-7.757, -3.292, 7.819], [-4.654, -3.292, 7.819], [-6.206, 2.325, 7.819], [-1.552, -3.292, 7.819], [-6.206, -8.91, 7.819], [-3.103, -8.91, 7.819], [-6.206, -1.761, 7.987], [-3.103, -1.761, 7.987], [-7.757, -7.378, 7.987], [-7.757, 3.856, 7.987], [-4.654, -7.378, 7.987], [-9.308, -1.761, 7.987], [-7.757, -0.232, 8.174], [-4.654, -0.232, 8.174], [-9.308, -5.849, 8.174], [-1.551, -0.232, 8.174], [-6.206, -5.849, 8.174], [-3.103, -5.849, 8.174], [-6.209, -1.982, 10.182], [-3.099, -1.986, 10.178], [-7.754, -7.597, 10.182], [-7.747, 3.617, 10.198], [-4.666, -7.604, 10.166], [-9.312, -1.995, 10.187], [-7.763, -0.466, 10.387], [-4.655, -0.465, 10.375], [-9.308, -6.087, 10.396], [-1.543, -0.467, 10.378], [-6.212, -6.076, 10.383], [-3.108, -6.083, 10.372], [-7.764, -4.565, 10.518], [-4.662, -4.559, 10.497], [-6.209, 1.046, 10.53], [-1.558, -4.57, 10.519], [-3.103, 1.044, 10.516], [-3.1, -10.184, 10.522], [-7.798, -0.621, 12.603], [-4.638, -0.654, 12.589], [-9.307, -6.29, 12.652], [-1.513, -0.645, 12.59], [-6.188, -6.244, 12.619], [-3.146, -6.284, 12.572], [-7.745, -4.763, 12.696], [-4.666, -4.728, 12.669], [-6.198, 0.849, 12.741], [-1.588, -4.763, 12.735], [-3.089, 0.831, 12.737], [-3.126, -10.331, 12.725], [-6.208, -3.245, 12.855], [-3.138, -3.266, 12.839], [-4.652, 2.329, 12.814], [-7.775, 2.357, 12.901], [-4.698, -8.865, 12.798], [-9.283, -3.346, 12.906], [-16.212, -4.978, 14.888], [-13.744, -5.957, 14.798], [-11.179, -7.002, 14.886], [-16.532, -2.302, 14.936], [-15.742, -7.65, 14.863], [-13.248, -8.56, 15.177], [-18.583, -4.018, 15.283], [-17.926, -9.31, 15.207], [-15.448, -10.306, 14.849], [-12.868, -11.197, 14.849], [-18.198, -6.721, 15.023], [-17.557, -11.958, 15.117], [-15.045, -12.918, 14.839], [-20.345, -8.194, 15.203], [-14.046, -3.337, 15.026], [-14.604, -15.632, 14.933], [-19.938, -10.922, 15.152], [-17.06, -3.758, 17.331], [-14.627, -4.762, 17.231], [-12.162, -5.741, 17.234], [-17.458, -1.112, 17.31], [-16.692, -6.411, 17.269], [-14.253, -7.374, 17.275], [-11.772, -8.373, 17.353], [-18.809, -8.06, 17.353], [-16.332, -9.058, 17.276], [-13.901, -10.047, 17.243], [-19.187, -5.46, 17.326], [-18.448, -10.731, 17.355], [-15.98, -11.695, 17.23], [-13.557, -12.644, 17.302], [-18.078, -13.377, 17.297], [-15.605, -14.352, 17.274], [-20.936, -9.704, 17.313], [-18.022, -2.552, 19.465], [-15.558, -3.543, 19.465], [-13.094, -4.534, 19.465], [-10.63, -5.526, 19.465], [-17.658, -5.195, 19.465], [-15.194, -6.186, 19.465], [-12.73, -7.178, 19.465], [-19.756, -6.847, 19.465], [-17.292, -7.839, 19.465], [-14.828, -8.83, 19.465], [-12.364, -9.821, 19.465], [-19.391, -9.491, 19.465], [-16.927, -10.482, 19.465], [-14.463, -11.473, 19.465], [-19.026, -12.134, 19.465], [-16.562, -13.125, 19.465], [-14.098, -14.117, 19.465], [-16.137, -4.975, 21.652], [-13.672, -5.966, 21.652], [-11.208, -6.958, 21.652], [-16.502, -2.332, 21.652], [-15.772, -7.618, 21.652], [-13.308, -8.61, 21.652], [-18.6, -3.984, 21.652], [-17.87, -9.27, 21.652], [-15.406, -10.262, 21.652], [-12.942, -11.253, 21.652], [-18.236, -6.627, 21.652], [-17.505, -11.914, 21.652], [-15.041, -12.905, 21.652], [-20.334, -8.279, 21.652], [-14.038, -3.323, 21.652], [-14.676, -15.548, 21.652], [-19.969, -10.922, 21.652]]}, "structure_relaxed_by_DFT": {"cell_angstrom": [[-7.757, 5.617, 0.0], [-3.103, -11.234, 0.0], [0.0, 0.0, 27.152]], "elements": ["Ta", "Ta", "Ta", "Ta", "Ta", "Ta", "C", "C", "C", "C", "C", "C", "Ta", "Ta", "Ta", "Ta", "Ta", "Ta", "Ta", "Ta", "Ta", "Ta", "Ta", "Ta", "C", "C", "C", "C", "C", "C", "Ta", "Ta", "Ta", "Ta", "Ta", "Ta", "Ta", "Ta", "Ta", "Ta", "Ta", "Ta", "C", "C", "C", "C", "C", "C", "Ta", "Ta", "Ta", "Ta", "Ta", "Ta", "Ta", "Ta", "Ta", "Ta", "Ta", "Ta", "C", "C", "C", "C", "C", "C", "Ta", "Ta", "Ta", "Ta", "Ta", "Ta", "Rh", "Rh", "Rh", "Rh", "Rh", "Rh", "Rh", "Rh", "Rh", "Rh", "Rh", "Rh", "Rh", "Rh", "Rh", "Rh", "Rh", "Rh", "Rh", "Rh", "Rh", "Rh", "Rh", "Rh", "Rh", "Rh", "Rh", "Rh", "Rh", "Rh", "Rh", "Rh", "Rh", "Rh", "Rh", "Rh", "Rh", "Rh", "Rh", "Rh", "Rh", "Rh", "Rh", "Rh", "Rh", "Rh", "Rh", "Rh", "Rh", "Rh", "Rh", "Rh", "Rh", "Rh", "Rh", "Rh", "Rh", "Rh", "Rh", "Rh", "Rh", "Rh", "Rh", "Rh", "Rh", "Rh", "Rh", "Rh"], "positions_angstrom": [[-6.205, -4.563, 5.564], [-3.102, -4.563, 5.564], [-4.654, 1.054, 5.564], [-7.757, 1.054, 5.564], [-1.551, 1.054, 5.564], [-9.308, -4.563, 5.564], [-7.757, -3.072, 5.5], [-4.654, -3.072, 5.5], [-6.205, 2.546, 5.5], [-1.551, -3.072, 5.5], [-6.205, -8.689, 5.5], [-3.103, -8.689, 5.5], [-6.206, -1.592, 5.847], [-3.103, -1.592, 5.847], [-7.757, -7.21, 5.847], [-7.757, 4.025, 5.847], [-4.654, -7.21, 5.847], [-9.308, -1.592, 5.847], [-7.757, -3.292, 7.819], [-4.654, -3.292, 7.819], [-6.206, 2.325, 7.819], [-1.552, -3.292, 7.819], [-6.206, -8.91, 7.819], [-3.103, -8.91, 7.819], [-6.206, -1.761, 7.987], [-3.103, -1.761, 7.987], [-7.757, -7.378, 7.987], [-7.757, 3.856, 7.987], [-4.654, -7.378, 7.987], [-9.308, -1.761, 7.987], [-7.757, -0.232, 8.174], [-4.654, -0.232, 8.174], [-9.308, -5.849, 8.174], [-1.551, -0.232, 8.174], [-6.206, -5.849, 8.174], [-3.103, -5.849, 8.174], [-6.213, -1.98, 10.163], [-3.097, -1.989, 10.164], [-7.751, -7.602, 10.165], [-7.747, 3.623, 10.182], [-4.663, -7.611, 10.158], [-9.304, -1.994, 10.172], [-7.757, -0.458, 10.364], [-4.656, -0.459, 10.356], [-9.296, -6.08, 10.374], [-1.539, -0.465, 10.357], [-6.206, -6.074, 10.357], [-3.108, -6.081, 10.352], [-7.755, -4.552, 10.49], [-4.654, -4.548, 10.477], [-6.201, 1.065, 10.506], [-1.557, -4.562, 10.498], [-3.093, 1.046, 10.492], [-3.09, -10.17, 10.501], [-7.796, -0.603, 12.581], [-4.636, -0.66, 12.558], [-9.29, -6.29, 12.611], [-1.496, -0.644, 12.561], [-6.165, -6.248, 12.582], [-3.14, -6.29, 12.551], [-7.719, -4.776, 12.688], [-4.657, -4.734, 12.644], [-6.196, 0.858, 12.733], [-1.579, -4.758, 12.732], [-3.083, 0.823, 12.745], [-3.097, -10.338, 12.714], [-6.184, -3.241, 12.823], [-3.128, -3.267, 12.811], [-4.643, 2.342, 12.794], [-7.776, 2.389, 12.863], [-4.679, -8.86, 12.785], [-9.256, -3.338, 12.874], [-16.224, -4.978, 14.832], [-13.75, -5.947, 14.762], [-11.175, -6.984, 14.868], [-16.555, -2.315, 14.878], [-15.749, -7.647, 14.846], [-13.242, -8.548, 15.123], [-18.592, -4.014, 15.213], [-17.968, -9.316, 15.114], [-15.455, -10.285, 14.767], [-12.883, -11.181, 14.808], [-18.208, -6.734, 15.004], [-17.574, -11.939, 15.074], [-15.08, -12.9, 14.816], [-20.372, -8.174, 15.136], [-14.059, -3.328, 14.989], [-14.618, -15.619, 14.905], [-19.965, -10.938, 15.104], [-17.072, -3.751, 17.253], [-14.632, -4.757, 17.174], [-12.168, -5.748, 17.183], [-17.457, -1.107, 17.24], [-16.703, -6.417, 17.193], [-14.256, -7.382, 17.197], [-11.766, -8.383, 17.281], [-18.82, -8.068, 17.275], [-16.352, -9.068, 17.201], [-13.895, -10.039, 17.181], [-19.181, -5.46, 17.255], [-18.45, -10.732, 17.284], [-15.996, -11.71, 17.175], [-13.562, -12.641, 17.233], [-18.084, -13.376, 17.221], [-15.604, -14.357, 17.199], [-20.923, -9.69, 17.247], [-18.026, -2.556, 19.386], [-15.562, -3.547, 19.386], [-13.098, -4.538, 19.386], [-10.634, -5.53, 19.386], [-17.661, -5.199, 19.386], [-15.197, -6.19, 19.386], [-12.733, -7.182, 19.386], [-19.76, -6.851, 19.386], [-17.296, -7.842, 19.386], [-14.832, -8.834, 19.386], [-12.368, -9.825, 19.386], [-19.395, -9.495, 19.386], [-16.931, -10.486, 19.386], [-14.467, -11.477, 19.386], [-19.03, -12.138, 19.386], [-16.566, -13.129, 19.386], [-14.102, -14.12, 19.386], [-16.14, -4.979, 21.574], [-13.676, -5.97, 21.574], [-11.212, -6.961, 21.574], [-16.505, -2.336, 21.574], [-15.775, -7.622, 21.574], [-13.311, -8.614, 21.574], [-18.604, -3.988, 21.574], [-17.874, -9.274, 21.574], [-15.41, -10.266, 21.574], [-12.946, -11.257, 21.574], [-18.239, -6.631, 21.574], [-17.509, -11.918, 21.574], [-15.045, -12.909, 21.574], [-20.338, -8.283, 21.574], [-14.041, -3.327, 21.574], [-14.68, -15.552, 21.574], [-19.973, -10.926, 21.574]]}, "notes_on_the_results": {"warnings": ["By PET-MAD's energies of known phases, these two would react, by 0.35 eV an atom. This is their contact before any new phase has grown."]}, "run_times": ["search of a film's placings with PET-MAD (140 atoms): 92 s on 16 vCPUs (AMD EPYC).", "r²SCAN+rVV10 relaxation of a slab, 5 runs (68 to 140 atoms): 43 to 558 s each on 16 vCPUs (AMD EPYC, Intel Xeon)."]}